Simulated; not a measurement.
{"title": "Selective deposition: the packing of a layer of APTES [(3-aminopropyl)triethoxysilane] on amorphous SiO₂ with 4.1 OH per nm²", "series": [{"series": "Selective deposition: a layer of APTES [(3-aminopropyl)triethoxysilane] on each surface", "what_changes": "the surface"}, {"series": "Selective deposition: a layer of each inhibitor on amorphous SiO₂ with 4.1 OH per nm²", "what_changes": "the inhibitor"}], "layer": "a layer of SiC₇H₁₈NO₂ from APTES, held by Si–O bonds, in place of some of the face's H", "equation": "APTES + H* → SiC₇H₁₈NO₂* + C₂H₆O", "notation": "A star marks what is bound to the surface.", "method": {"slab": "The slab was cut from a glass that the learned potential PET-MAD-S 1.6 quenched from the melt, and that r²SCAN+rVV10 relaxed to zero stress. Its lower part is held, and the cut bonds there are capped with H or OH. That potential chose which silanols to condense, and annealed the top, and r²SCAN+rVV10 then chose among several forms. For this record DFT relaxed all but the 34 held atoms of the slab's 101 (Si₂₉H₁₂O₆₀), in a periodic cell of 12.05 by 12.04 Å at 91° (1.45 nm²) that is 30 Å high.", "dft": "Plane-wave PAW DFT in our DFT code, with a cutoff of 540 eV (around which the plane waves fade out), the Γ point alone, Gaussian smearing of 0.01 eV and a dipole correction. Each gas is one molecule in a box, at the same cutoff. Structures were converged on r²SCAN+rVV10's own forces, nearly always to 0.04 eV/Å, and to 0.1 unless a doubt says otherwise, by our optimiser, in which a learned potential only chooses the next point. Each energy is then a single point with a search for lower electronic states, magnetic ones included. The values in HSE06-D3(BJ), optB88-vdW, rev-vdW-DF2 and ωB97M-V are such single points on r²SCAN+rVV10's structures, and not those methods' own minima or saddles. VASP 6.6.1 repeated r²SCAN+rVV10's single points, with its own PAW datasets and a cutoff of 600 eV.", "form": "Its form is the product of a first reaction on the clean face: exchange of its OEt with the face's O–H. Our rule on r²SCAN+rVV10's rates picked it as the likeliest to last, of the forms that were calculated.", "search": "Molecules were added one at a time, from 261 starts in all, which the potential PET-MAD (PET-MAD-S 1.6, learned from r²SCAN without spin), with D3(BJ) added, relaxed and ranked. In that search each took the lowest site that was left, and the earlier ones kept theirs, though DFT may have preferred other sites at each coverage. The best were also annealed from 450 K with a second learned potential. At each listed coverage DFT took a few steps from the best few of each search, and relaxed the lowest. A lower packing may exist."}, "known_errors": ["This method's transition states missed our check against measurements: r²SCAN+rVV10 put 18 of 19, mostly of small molecules on silicon and metals, lower against the gas than experiments do, and was off by 0.38 eV on average (76% of their mean size, or 3.7 decades in a rate at 250 °C), and rev-vdW-DF2 by 0.30 eV (59%). A second check judged r²SCAN+rVV10's mean errors by pass marks that we fixed beforehand. Its measurements are mostly of small molecules, and its desorptions mostly of weakly bound ones, near 200 K. The 55 free-energy barriers to desorption from metals were 22% off, mostly too high, which passes, but is no better than guessing one value for all (rev-vdW-DF2 was 30% off, mostly too low, and misses). Without Au and Ag r²SCAN+rVV10's error is 32%, which would miss. The 31 on bare oxides and graphite were 18% off, which passes (rev-vdW-DF2 was 29% off, and misses). The 20 prefactors of desorption were 1.5 decades off, mostly too high, which only just passes, but is no better than guessing one value for all. The 16 free-energy barriers to a first reaction on metals were 26% off, mostly too low, which misses (rev-vdW-DF2 was 26% off, mostly too low, and misses). The 14 free-energy barriers to a layer's decomposition on metals were 51% off, mostly too high, which misses, and is no better than guessing one value for all (rev-vdW-DF2 was 50% off, and misses). The worst was four times too high, in a perfect layer that left its fragments no free site, and 3 more layers gave no value. The 10 chances that a precursor reacts at a collision were 4.2 decades off, too high in 8, which misses, and is no better than guessing one value for all (rev-vdW-DF2 was 4.0 decades off, too high in 8, and misses). About half of those references are our estimates from the dose that saturates a face, whereas the calculation is for its best site. The 12 chances that H₂ or CH₄ reacts at a collision with a metal were 1.6 decades off, too high in 12, which passes (rev-vdW-DF2 was 1.0 decades off, too high in 10, and passes). The 43 full layers' densities were 27% off, which misses. On metals the outcome was right for 42 of 43 molecules that react on heating, and 18 of 27 that leave whole, which misses. Another 5 of its slowest cases hadn't ended. No rate was checked for a precursor of Mo, Ru or Hf, on a native oxide, or for any precursor on a layer.", "Of 30 random early layers that were searched again, twice as hard and from another seed, 28 (nine on conductors) were compared in r²SCAN+rVV10, as the other two had since been given another form. The full layer's count changed in 10 (36%), by one molecule in seven and by two in three, so its density is rough. At the same coverage the mean energy of adding moved by 0.05 eV on average (4% of its mean size), either way. The first molecule's moved by over 0.1 eV in five, and by 0.69 eV (32%) at most.", "This is one patch of 1.5 nm² of one glass, whose sites differ from each other and from other patches'. It has strained small rings, and hollows about 5 Å deep.", "Every molecule takes one form, that of the first on the clean face, and counts only if it lies about as close to the face as that. Later reactions, such as further bonds to the face or cross-links, are left out, as are the barriers to adding each molecule. The cell holds a whole number of molecules, so the density comes in steps of 0.69 per nm². A real layer has disorder and gaps that so small a cell can't show.", "Energies are electronic ones, extrapolated to no smearing, with no zero-point, thermal or entropy terms and no spin–orbit coupling. They hold for this slab and coverage, and the slab's size wasn't varied for this case.", "These are calculated steps on ideal slabs, and no forecast of whether or where a film grows, even where the methods agree. A rule that we built on such steps called 22 of 50 published cases of selective deposition rightly (44%), where always saying “no selectivity” gets 25.", "The SiO₂ slab isn't in its lowest form. The values here count from the slab as it was prepared, unless they say otherwise."], "coverages": {"about": "An energy of adding is the equation's, for each molecule that was added since the row before, and is negative where that is favourable. Heights are those of each molecule's top atom above the clean face's four highest heavy atoms. The hidden share and the widest opening (a circle's diameter) are of the molecules' van der Waals spheres, seen from straight above. The spacing is the mean distance to the nearest molecule's foot. Charges are Bader's, for each molecule's largest fragment. All but the energies are r²SCAN+rVV10's.", "in_order": [{"molecules": 0, "per_nm2": 0.0, "protons_on_the_face": {"O–H": 6}, "dipole_e_Å": -0.49, "levels_from_the_vacuum_eV": {"highest_filled": -8.16, "lowest_empty": -1.93}}, {"molecules": 1, "per_nm2": 0.7, "energy_of_adding_eV": {"r²SCAN+rVV10": -1.39, "rev-vdW-DF2": -1.33, "optB88-vdW": -1.57, "HSE06-D3(BJ)": -1.52, "ωB97M-V": -1.33, "r²SCAN+rVV10 in VASP": -1.41}, "bonds_to_the_face": {"Si–O": {"for_each_molecule": 1.0, "mean_Å": 1.63}}, "hydrogen_bonds": {"the face's O–H to its N": {"for_each_molecule": 1.0, "mean_Å": 1.45}}, "heights_Å": [3.9], "spacing_Å": 12.0, "hidden_share": 0.41, "widest_opening_Å": 7.9, "charge_e": 1.0, "protons_on_the_face": {"O–H": 5}, "dipole_e_Å": -0.11, "levels_from_the_vacuum_eV": {"highest_filled": -6.82, "lowest_empty": -1.44}}, {"molecules": 2, "per_nm2": 1.4, "is": "the full layer", "bonds_to_the_face": {"Si–O": {"for_each_molecule": 1.0, "mean_Å": 1.64}}, "hydrogen_bonds": {"the face's O–H to its N": {"for_each_molecule": 1.0, "mean_Å": 1.63}, "its N–H to the face's O": {"for_each_molecule": 0.5, "mean_Å": 2.28}}, "heights_Å": [3.8, 4.4], "spacing_Å": 7.8, "hidden_share": 0.75, "widest_opening_Å": 3.0, "charge_e": 0.95, "protons_on_the_face": {"O–H": 4}, "dipole_e_Å": 0.07, "levels_from_the_vacuum_eV": {"highest_filled": -6.34, "lowest_empty": -1.2}}, {"molecules": 3, "per_nm2": 2.1, "is": "one more than the full layer", "bonds_to_the_face": {"Si–O": {"for_each_molecule": 1.0, "mean_Å": 1.64}}, "hydrogen_bonds": {"the face's O–H to its N": {"for_each_molecule": 0.3, "mean_Å": 1.53}}, "heights_Å": [4.7, 5.2, 5.4], "spacing_Å": 4.4, "hidden_share": 0.96, "widest_opening_Å": 1.2, "charge_e": 0.89, "protons_on_the_face": {"O–H": 3}, "dipole_e_Å": 0.2, "levels_from_the_vacuum_eV": {"highest_filled": -5.59, "lowest_empty": -1.03}}]}, "full_layer": {"criterion": "By our own criterion the layer is full once further molecules would each gain over 0.6 eV less than the first, on average. That includes 0.1 eV, as its first molecule lies deeper than in the separate calculation on the clean face. The rest is the least limit that we use.", "molecules": 2, "per_nm2": 1.4, "count_by_each_method_among_the_listed_coverages": {"r²SCAN+rVV10": 2, "rev-vdW-DF2": 2, "optB88-vdW": 2, "HSE06-D3(BJ)": 2, "ωB97M-V": 2}}, "values": [{"quantity": "the energy of adding the first molecule", "eV": {"r²SCAN+rVV10": -1.39, "rev-vdW-DF2": -1.33, "optB88-vdW": -1.57, "HSE06-D3(BJ)": -1.52, "ωB97M-V": -1.33, "r²SCAN+rVV10 in VASP": -1.41}, "agreement": "The slab's 5 methods with dispersion agree on the sign, and span 0.24 eV, or 17% of r²SCAN+rVV10's value."}, {"quantity": "the mean energy of adding a molecule, up to the full layer", "eV": {"r²SCAN+rVV10": -1.34, "rev-vdW-DF2": -1.26, "optB88-vdW": -1.58, "HSE06-D3(BJ)": -1.44, "ωB97M-V": -1.38, "r²SCAN+rVV10 in VASP": -1.36}, "agreement": "The slab's 5 methods with dispersion agree on the sign, and span 0.32 eV, or 24% of r²SCAN+rVV10's value."}], "structure": {"about": "The full layer as r²SCAN+rVV10 relaxed it, in Å, without the hydrogens on carbon. The vacuum lies along +z.", "cell_in_the_plane": [[12.05, 0.0], [-0.18, 12.04]], "molecules": ["N 8.95 4.19 17.77; C 9.57 3.70 19.00; C 10.66 2.69 18.66; C 10.13 1.30 18.28; Si 11.35 0.31 17.30; O 12.86 0.66 17.81; C 14.03 0.09 17.22; C 15.26 0.60 17.93; O 11.17 -1.30 17.37; C 10.03 -2.04 16.91; C 9.83 -3.26 17.77; H 9.65 4.71 17.25; H 8.20 4.85 17.97", "N 1.23 3.25 15.90; C 2.61 3.36 15.41; C 3.27 4.65 15.87; C 4.69 4.76 15.29; Si 5.84 5.84 16.26; O 5.17 7.32 16.35; C 5.56 8.34 17.28; C 4.33 8.94 17.91; O 6.12 5.30 17.78; C 5.56 4.17 18.44; C 4.63 4.62 19.54; H 1.24 2.99 16.88; H 0.75 2.48 15.44"], "atoms_of_the_face_that_they_are_bonded_to": "O 11.26 0.83 15.73; O 7.32 5.96 15.57"}, "run_times": ["search for a layer's packing with the learned potential PET-MAD and D3(BJ), 4 runs (130 to 217 atoms): 466 to 1,164 s each on 32 vCPUs (AMD EPYC, Intel Xeon).", "r²SCAN+rVV10 relaxation in our DFT code, with the learned potential PET-MAD choosing the steps, 3 runs (101 to 129 atoms): 21 to 105 s each on 16 vCPUs (AMD EPYC).", "r²SCAN+rVV10 single point in our DFT code, with a search for lower electronic states, 6 runs (101 to 185 atoms): 70 to 83 s each on 16 vCPUs (AMD EPYC, Intel Xeon).", "anneals by molecular dynamics, and relaxations with a learned potential, and not DFT, 3 runs (129 to 185 atoms): 145 to 209 s each on one shared H100.", "r²SCAN+rVV10 start of a relaxation in our DFT code, with the learned potential PET-MAD choosing the steps, 15 runs (129 to 185 atoms): 45 to 109 s each on 16 vCPUs (AMD EPYC).", "r²SCAN+rVV10 relaxation of a molecule in our DFT code, with the learned potential PET-MAD choosing the steps (37 atoms): 55 s on 16 vCPUs (AMD EPYC).", "r²SCAN+rVV10 single point of a molecule in our DFT code, with a search for lower electronic states (37 atoms): 52 s on 16 vCPUs (AMD EPYC).", "r²SCAN+rVV10 relaxation of a molecule in our DFT code, with the learned potential PET-MAD choosing the steps (9 atoms): 27 s on 8 vCPUs (AMD EPYC).", "r²SCAN+rVV10 single point of a molecule in our DFT code, with a search for lower electronic states (9 atoms): 37 s on 8 vCPUs (AMD EPYC).", "search for a layer's weakest molecule with the learned potential PET-MAD and D3(BJ) (159 atoms): 54 s on 16 vCPUs (AMD EPYC).", "rev-vdW-DF2 single point in our DFT code, with a search for lower electronic states, 5 runs (101 to 185 atoms): 34 to 76 s each on 16 vCPUs (AMD EPYC).", "optB88-vdW single point in our DFT code, with a search for lower electronic states, 5 runs (101 to 185 atoms): 43 to 65 s each on 16 vCPUs (AMD EPYC, Intel Xeon).", "HSE06-D3(BJ) single point in our DFT code, with a search for lower electronic states (101 atoms): 19 s on one H200.", "ωB97M-V single point in our DFT code, with a search for lower electronic states, 2 runs (101 to 185 atoms): 29 to 37 s each on one H200.", "HSE06-D3(BJ) single point in our DFT code, with a search for lower electronic states, 4 runs (129 to 185 atoms): 14 to 16 s each on one H100.", "ωB97M-V single point in our DFT code, with a search for lower electronic states, 3 runs (129 to 157 atoms): 28 to 32 s each on one H100.", "rev-vdW-DF2 single point of a molecule in our DFT code, with a search for lower electronic states (37 atoms): 38 s on 16 vCPUs (AMD EPYC).", "optB88-vdW single point of a molecule in our DFT code, with a search for lower electronic states (37 atoms): 37 s on 16 vCPUs (AMD EPYC).", "HSE06-D3(BJ) single point of a molecule in our DFT code, with a search for lower electronic states (37 atoms): 11 s on one H100.", "ωB97M-V single point of a molecule in our DFT code, with a search for lower electronic states (37 atoms): 20 s on one H100.", "rev-vdW-DF2 single point of a molecule in our DFT code, with a search for lower electronic states (9 atoms): 27 s on 8 vCPUs (AMD EPYC).", "optB88-vdW single point of a molecule in our DFT code, with a search for lower electronic states (9 atoms): 28 s on 8 vCPUs (AMD EPYC).", "HSE06-D3(BJ) single point of a molecule in our DFT code, with a search for lower electronic states (9 atoms): 34 s on 8 vCPUs (AMD EPYC).", "ωB97M-V single point of a molecule in our DFT code, with a search for lower electronic states (9 atoms): 89 s on 8 vCPUs (AMD EPYC)."]}